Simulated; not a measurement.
{"series": "Exchange of hydroxide, oxide or water for C₂H₂O₄, to give M(V) with 1 × oxalate, at a net charge of 0", "what_changes": "the element M", "about": "These values are gathered from the members' own records, and the series may have further members that aren't given here. A pair of members is compared in the methods that have both. The methods disagree on it if two put it in opposite orders, each by more than any stated margin, and it's otherwise too close to tell if one is within that margin. Signs are counted likewise. A percentage is null where the mean size is within the margin. Agreement between methods doesn't show that they're right.", "quantities": [{"quantity": "log₁₀ K of exchange, with 12 outer waters", "methods_and_checks": ["Single points in def2-TZVPD and SMD water, with any CCSD(T) in a local approximation (DLPNO) and near its basis limit, on B3LYP-D4's structures and vibrations of the lowest forms that a learned potential proposed, at 25 °C. Any CCSD(T) has ωB97M-V's outer waters. All methods share their arrangements, which scatter by about 6 kJ/mol a solute, so small differences between members may be chance. We found too few measured constants of this sort to check it. As a rough guide, this is the check of our binding constants. Against 553 binding constants that were measured, or follow from measured constants, ωB97M-V's values with 12 outer waters were 2.5 powers of ten off on average (50% of their mean size), with a mean error of +1.8.", {"for": ["V", "Nb", "Ta"], "about": "The local approximation can err more for a metal's oxo ions than for other species. On seven such reactions it was within 0.04 eV of canonical CCSD(T) for four, and off by 1.0, 2.2 and 2.3 powers of ten for the rest, the last being for HMnO₄'s pKa with no outer waters, which it puts at −2.0 against the canonical −4.3 (about 50% off)."}], "members": [{"member": "V", "note": "[VO(OH)₃] + C₂H₂O₄ ⇌ [VO(C₂O₄)(OH)(H₂O)₂]. Its record lists a doubt.", "ωB97M-V": 4.2, "PBE0-D3(BJ)": 2.6, "r²SCAN-D4": 4.1}, {"member": "Nb", "note": "[NbO(OH)₃(H₂O)₂] + C₂H₂O₄ ⇌ [NbO(C₂O₄)(OH)(H₂O)₂] + 2 H₂O.", "ωB97M-V": 8.2, "PBE0-D3(BJ)": 9.5, "r²SCAN-D4": 7.5, "CCSD(T)": 9.3}, {"member": "Mo", "note": "[MoO(OH)₃(H₂O)] + C₂H₂O₄ ⇌ [MoO(C₂O₄)(OH)(H₂O)₂] + H₂O.", "ωB97M-V": 7.7, "PBE0-D3(BJ)": 7.1, "r²SCAN-D4": 6.3}, {"member": "Ta", "note": "[TaO(OH)₃(H₂O)₂] + C₂H₂O₄ ⇌ [Ta(C₂O₄)(OH)₃(H₂O)] + 2 H₂O.", "ωB97M-V": 6.2, "PBE0-D3(BJ)": 7.8, "r²SCAN-D4": 6.0}, {"member": "W", "note": "[WO(OH)₃(H₂O)₂] + C₂H₂O₄ ⇌ [WO(C₂O₄)(OH)(H₂O)₂] + 2 H₂O.", "ωB97M-V": 6.0, "PBE0-D3(BJ)": 7.0, "r²SCAN-D4": 5.2}]}, {"quantity": "log₁₀ K of exchange, with no outer waters", "methods_and_checks": ["Single points in def2-TZVPD and SMD water, with any CCSD(T) in a local approximation (DLPNO) and near its basis limit, on B3LYP-D4's structures and vibrations of the lowest forms that a learned potential proposed, at 25 °C. Each species' form was chosen by ωB97M-V, allowing for outer waters, and so needn't be its lowest without them, or in another method. We found too few measured constants of this sort to check it. As a rough guide, this is the check of our binding constants. Against 553 binding constants that were measured, or follow from measured constants, ωB97M-V's values with no outer waters were 9.3 powers of ten off on average (185% of their mean size), with a mean error of +9.3.", {"for": ["V", "Nb", "Ta"], "about": "The local approximation can err more for a metal's oxo ions than for other species. On seven such reactions it was within 0.04 eV of canonical CCSD(T) for four, and off by 1.0, 2.2 and 2.3 powers of ten for the rest, the last being for HMnO₄'s pKa with no outer waters, which it puts at −2.0 against the canonical −4.3 (about 50% off)."}], "members": [{"member": "V", "note": "[VO(OH)₃] + C₂H₂O₄ ⇌ [VO(C₂O₄)(OH)(H₂O)₂]. Its record lists a doubt.", "ωB97M-V": -0.2, "PBE0-D3(BJ)": -1.0, "r²SCAN-D4": 1.7, "LC-ωPBE-D3(BJ)": -0.7}, {"member": "Nb", "note": "[NbO(OH)₃(H₂O)₂] + C₂H₂O₄ ⇌ [NbO(C₂O₄)(OH)(H₂O)₂] + 2 H₂O.", "ωB97M-V": 8.7, "PBE0-D3(BJ)": 8.8, "r²SCAN-D4": 8.2, "LC-ωPBE-D3(BJ)": 9.5, "CCSD(T)": 9.8}, {"member": "Mo", "note": "[MoO(OH)₃(H₂O)] + C₂H₂O₄ ⇌ [MoO(C₂O₄)(OH)(H₂O)₂] + H₂O.", "ωB97M-V": 8.4, "r²SCAN-D4": 7.8, "LC-ωPBE-D3(BJ)": 8.7}, {"member": "Ta", "note": "[TaO(OH)₃(H₂O)₂] + C₂H₂O₄ ⇌ [Ta(C₂O₄)(OH)₃(H₂O)] + 2 H₂O.", "ωB97M-V": 13.5, "PBE0-D3(BJ)": 13.6, "r²SCAN-D4": 13.2, "LC-ωPBE-D3(BJ)": 14.5}, {"member": "W", "note": "[WO(OH)₃(H₂O)₂] + C₂H₂O₄ ⇌ [WO(C₂O₄)(OH)(H₂O)₂] + 2 H₂O.", "ωB97M-V": 10.0, "PBE0-D3(BJ)": 10.1, "r²SCAN-D4": 9.5, "LC-ωPBE-D3(BJ)": 10.7}]}, {"quantity": "the product's shortest bond from the centre to that ligand, in Å", "methods_and_checks": ["B3LYP-D4 in C-PCM water, with no outer waters. Each species' form was chosen by ωB97M-V, allowing for outer waters, and so needn't be its lowest without them, or in another method."], "members": [{"member": "V", "note": "In [VO(C₂O₄)(OH)(H₂O)₂].", "B3LYP-D4": 1.924}, {"member": "Nb", "note": "In [NbO(C₂O₄)(OH)(H₂O)₂].", "B3LYP-D4": 2.055}, {"member": "Mo", "note": "In [MoO(C₂O₄)(OH)(H₂O)₂].", "B3LYP-D4": 2.018}, {"member": "Ta", "note": "In [Ta(C₂O₄)(OH)₃(H₂O)].", "B3LYP-D4": 2.08}, {"member": "W", "note": "In [WO(C₂O₄)(OH)(H₂O)₂].", "B3LYP-D4": 2.027}]}]}